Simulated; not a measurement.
{"series": "A free film of a compound in the phase monoclinic (P2₁/c) with (-111) faces, 6 layers of cations thick, at its crystal's own lattice, bare, doped with 1 × (1 Nb for the host's cation and 1 N for O) in the cell", "what_changes": "the compound", "about": "These values are gathered from the members' own records, and the series may have further members that aren't given here. A pair of members is compared in the methods that have both. The methods disagree on it if two put it in opposite orders, each by more than any stated margin, and it's otherwise too close to tell if one is within that margin. Signs are counted likewise. A percentage is null where the mean size is within the margin. Agreement between methods doesn't show that they're right.", "quantities": [{"quantity": "the segregation energy from the middle to the top layer, in eV for each atom of the first-named dopant", "methods_and_checks": ["Single points, in VASP unless another code is named, on r²SCAN+rVV10 structures that the learned potential PET-MAD searched, at 0 K with static nuclei. One-shot HSE06 is HSE06's energy and levels on r²SCAN+rVV10's orbitals, without self-consistency. Each member is in the lowest form that was found to keep its phase and its dopants' depth, and their sites in those needn't be alike. r²SCAN+rVV10's segregation energies, against 4 estimated from annealed surfaces (Y in ZrO2 and Al2O3, Ca in MgO and Mg in Al2O3): 143% off on average (our mark is 50%), and 3 are too large in size; 4 of 4 have the right sign. This missed our marks. Their trends across dopants, and the solution energies, are unchecked. A search with twice the effort, from another seed, found a lower form, by over 0.05 eV a cell, in 3 of 35 of the dopants' depths that keep their phase. The largest gain was 1.05 eV a cell, or 70% of their mean solution energy."], "members": [{"member": "HfO2", "r²SCAN+rVV10": -0.494, "r²SCAN": -0.499, "PBEsol": -0.48, "LDA": -0.491, "one-shot HSE06": -0.513}, {"member": "ZrO2", "r²SCAN+rVV10": -0.445, "r²SCAN": -0.462, "PBEsol": -0.445, "LDA": -0.447, "one-shot HSE06": -0.497}], "agreement": {"margin": 0.03, "all methods": {"on_each_member's_sign": {"agree": 2, "disagree": 0}, "on_each_pair's_order": {"agree": 0, "disagree": 0, "too_close_to_tell": 1}}, "r²SCAN against r²SCAN+rVV10": {"on_each_member's_sign": {"agree": 2, "disagree": 0}, "on_each_pair's_order": {"agree": 1, "disagree": 0}, "mean_difference": -0.011, "mean_absolute_difference_as_percent_of_the_mean_size": 2.3, "mean_absolute_difference_in_changes_between_members_as_percent_of_their_mean_size": 24.5}, "PBEsol against r²SCAN+rVV10": {"on_each_member's_sign": {"agree": 2, "disagree": 0}, "on_each_pair's_order": {"agree": 1, "disagree": 0}, "mean_difference": 0.007, "mean_absolute_difference_as_percent_of_the_mean_size": 1.5, "mean_absolute_difference_in_changes_between_members_as_percent_of_their_mean_size": 28.6}, "LDA against r²SCAN+rVV10": {"on_each_member's_sign": {"agree": 2, "disagree": 0}, "on_each_pair's_order": {"agree": 1, "disagree": 0}, "mean_difference": 0.0005, "mean_absolute_difference_as_percent_of_the_mean_size": 0.5, "mean_absolute_difference_in_changes_between_members_as_percent_of_their_mean_size": 10.2}, "one-shot HSE06 against r²SCAN+rVV10": {"on_each_member's_sign": {"agree": 2, "disagree": 0}, "on_each_pair's_order": {"agree": 0, "disagree": 0, "too_close_to_tell": 1}, "mean_difference": -0.0355, "mean_absolute_difference_as_percent_of_the_mean_size": 7.6, "mean_absolute_difference_in_changes_between_members_as_percent_of_their_mean_size": 67.3}}}, {"quantity": "the segregation energy from the middle to the second layer, in eV for each atom of the first-named dopant", "methods_and_checks": ["Single points, in VASP unless another code is named, on r²SCAN+rVV10 structures that the learned potential PET-MAD searched, at 0 K with static nuclei. One-shot HSE06 is HSE06's energy and levels on r²SCAN+rVV10's orbitals, without self-consistency. Each member is in the lowest form that was found to keep its phase and its dopants' depth, and their sites in those needn't be alike. r²SCAN+rVV10's segregation energies, against 4 estimated from annealed surfaces (Y in ZrO2 and Al2O3, Ca in MgO and Mg in Al2O3): 143% off on average (our mark is 50%), and 3 are too large in size; 4 of 4 have the right sign. This missed our marks. Their trends across dopants, and the solution energies, are unchecked. A search with twice the effort, from another seed, found a lower form, by over 0.05 eV a cell, in 3 of 35 of the dopants' depths that keep their phase. The largest gain was 1.05 eV a cell, or 70% of their mean solution energy."], "members": [{"member": "HfO2", "r²SCAN+rVV10": -0.154, "r²SCAN": -0.156, "PBEsol": -0.161, "LDA": -0.185, "one-shot HSE06": -0.177}, {"member": "ZrO2", "r²SCAN+rVV10": -0.145, "r²SCAN": -0.149, "PBEsol": -0.154, "LDA": -0.169, "one-shot HSE06": -0.167}], "agreement": {"margin": 0.03, "all methods": {"on_each_member's_sign": {"agree": 2, "disagree": 0}, "on_each_pair's_order": {"agree": 0, "disagree": 0, "too_close_to_tell": 1}}, "r²SCAN against r²SCAN+rVV10": {"on_each_member's_sign": {"agree": 2, "disagree": 0}, "on_each_pair's_order": {"agree": 0, "disagree": 0, "too_close_to_tell": 1}, "mean_difference": -0.003, "mean_absolute_difference_as_percent_of_the_mean_size": 2.0, "mean_absolute_difference_in_changes_between_members_as_percent_of_their_mean_size": null}, "PBEsol against r²SCAN+rVV10": {"on_each_member's_sign": {"agree": 2, "disagree": 0}, "on_each_pair's_order": {"agree": 0, "disagree": 0, "too_close_to_tell": 1}, "mean_difference": -0.008, "mean_absolute_difference_as_percent_of_the_mean_size": 5.4, "mean_absolute_difference_in_changes_between_members_as_percent_of_their_mean_size": null}, "LDA against r²SCAN+rVV10": {"on_each_member's_sign": {"agree": 2, "disagree": 0}, "on_each_pair's_order": {"agree": 0, "disagree": 0, "too_close_to_tell": 1}, "mean_difference": -0.0275, "mean_absolute_difference_as_percent_of_the_mean_size": 18.4, "mean_absolute_difference_in_changes_between_members_as_percent_of_their_mean_size": null}, "one-shot HSE06 against r²SCAN+rVV10": {"on_each_member's_sign": {"agree": 2, "disagree": 0}, "on_each_pair's_order": {"agree": 0, "disagree": 0, "too_close_to_tell": 1}, "mean_difference": -0.0225, "mean_absolute_difference_as_percent_of_the_mean_size": 15.1, "mean_absolute_difference_in_changes_between_members_as_percent_of_their_mean_size": null}}}, {"quantity": "the segregation energy from the second to the top layer, in eV for each atom of the first-named dopant", "methods_and_checks": ["Single points, in VASP unless another code is named, on r²SCAN+rVV10 structures that the learned potential PET-MAD searched, at 0 K with static nuclei. One-shot HSE06 is HSE06's energy and levels on r²SCAN+rVV10's orbitals, without self-consistency. Each member is in the lowest form that was found to keep its phase and its dopants' depth, and their sites in those needn't be alike. r²SCAN+rVV10's segregation energies, against 4 estimated from annealed surfaces (Y in ZrO2 and Al2O3, Ca in MgO and Mg in Al2O3): 143% off on average (our mark is 50%), and 3 are too large in size; 4 of 4 have the right sign. This missed our marks. Their trends across dopants, and the solution energies, are unchecked. A search with twice the effort, from another seed, found a lower form, by over 0.05 eV a cell, in 3 of 35 of the dopants' depths that keep their phase. The largest gain was 1.05 eV a cell, or 70% of their mean solution energy."], "members": [{"member": "HfO2", "r²SCAN+rVV10": -0.34, "r²SCAN": -0.343, "PBEsol": -0.319, "LDA": -0.306, "one-shot HSE06": -0.336}, {"member": "ZrO2", "r²SCAN+rVV10": -0.3, "r²SCAN": -0.313, "PBEsol": -0.291, "LDA": -0.278, "one-shot HSE06": -0.33}], "agreement": {"margin": 0.03, "all methods": {"on_each_member's_sign": {"agree": 2, "disagree": 0}, "on_each_pair's_order": {"agree": 0, "disagree": 0, "too_close_to_tell": 1}}, "r²SCAN against r²SCAN+rVV10": {"on_each_member's_sign": {"agree": 2, "disagree": 0}, "on_each_pair's_order": {"agree": 0, "disagree": 0, "too_close_to_tell": 1}, "mean_difference": -0.008, "mean_absolute_difference_as_percent_of_the_mean_size": 2.5, "mean_absolute_difference_in_changes_between_members_as_percent_of_their_mean_size": 25.0}, "PBEsol against r²SCAN+rVV10": {"on_each_member's_sign": {"agree": 2, "disagree": 0}, "on_each_pair's_order": {"agree": 0, "disagree": 0, "too_close_to_tell": 1}, "mean_difference": 0.015, "mean_absolute_difference_as_percent_of_the_mean_size": 4.7, "mean_absolute_difference_in_changes_between_members_as_percent_of_their_mean_size": 30.0}, "LDA against r²SCAN+rVV10": {"on_each_member's_sign": {"agree": 2, "disagree": 0}, "on_each_pair's_order": {"agree": 0, "disagree": 0, "too_close_to_tell": 1}, "mean_difference": 0.028, "mean_absolute_difference_as_percent_of_the_mean_size": 8.8, "mean_absolute_difference_in_changes_between_members_as_percent_of_their_mean_size": 30.0}, "one-shot HSE06 against r²SCAN+rVV10": {"on_each_member's_sign": {"agree": 2, "disagree": 0}, "on_each_pair's_order": {"agree": 0, "disagree": 0, "too_close_to_tell": 1}, "mean_difference": -0.013, "mean_absolute_difference_as_percent_of_the_mean_size": 5.3, "mean_absolute_difference_in_changes_between_members_as_percent_of_their_mean_size": 85.0}}}, {"quantity": "the solution energy in the middle, against the dopants' and the host's own compounds, in eV for each atom of the first-named dopant", "methods_and_checks": ["Single points, in VASP unless another code is named, on r²SCAN+rVV10 structures that the learned potential PET-MAD searched, at 0 K with static nuclei. One-shot HSE06 is HSE06's energy and levels on r²SCAN+rVV10's orbitals, without self-consistency. Each member is in the lowest form that was found to keep its phase and its dopants' depth, and their sites in those needn't be alike. r²SCAN+rVV10's segregation energies, against 4 estimated from annealed surfaces (Y in ZrO2 and Al2O3, Ca in MgO and Mg in Al2O3): 143% off on average (our mark is 50%), and 3 are too large in size; 4 of 4 have the right sign. This missed our marks. Their trends across dopants, and the solution energies, are unchecked. A search with twice the effort, from another seed, found a lower form, by over 0.05 eV a cell, in 3 of 35 of the dopants' depths that keep their phase. The largest gain was 1.05 eV a cell, or 70% of their mean solution energy."], "members": [{"member": "HfO2", "r²SCAN+rVV10": 0.566, "r²SCAN": 0.545, "PBEsol": 0.559, "LDA": 0.599, "one-shot HSE06": 0.577}, {"member": "ZrO2", "r²SCAN+rVV10": 0.553, "r²SCAN": 0.532, "PBEsol": 0.556, "LDA": 0.599, "one-shot HSE06": 0.582}], "agreement": {"margin": 0.03, "all methods": {"on_each_member's_sign": {"agree": 2, "disagree": 0}, "on_each_pair's_order": {"agree": 0, "disagree": 0, "too_close_to_tell": 1}}, "r²SCAN against r²SCAN+rVV10": {"on_each_member's_sign": {"agree": 2, "disagree": 0}, "on_each_pair's_order": {"agree": 0, "disagree": 0, "too_close_to_tell": 1}, "mean_difference": -0.021, "mean_absolute_difference_as_percent_of_the_mean_size": 3.8, "mean_absolute_difference_in_changes_between_members_as_percent_of_their_mean_size": null}, "PBEsol against r²SCAN+rVV10": {"on_each_member's_sign": {"agree": 2, "disagree": 0}, "on_each_pair's_order": {"agree": 0, "disagree": 0, "too_close_to_tell": 1}, "mean_difference": -0.002, "mean_absolute_difference_as_percent_of_the_mean_size": 0.9, "mean_absolute_difference_in_changes_between_members_as_percent_of_their_mean_size": null}, "LDA against r²SCAN+rVV10": {"on_each_member's_sign": {"agree": 2, "disagree": 0}, "on_each_pair's_order": {"agree": 0, "disagree": 0, "too_close_to_tell": 1}, "mean_difference": 0.0395, "mean_absolute_difference_as_percent_of_the_mean_size": 7.1, "mean_absolute_difference_in_changes_between_members_as_percent_of_their_mean_size": null}, "one-shot HSE06 against r²SCAN+rVV10": {"on_each_member's_sign": {"agree": 2, "disagree": 0}, "on_each_pair's_order": {"agree": 0, "disagree": 0, "too_close_to_tell": 1}, "mean_difference": 0.02, "mean_absolute_difference_as_percent_of_the_mean_size": 3.6, "mean_absolute_difference_in_changes_between_members_as_percent_of_their_mean_size": null}}}, {"quantity": "the solution energy in the top layer, against the dopants' and the host's own compounds, in eV for each atom of the first-named dopant", "methods_and_checks": ["Single points, in VASP unless another code is named, on r²SCAN+rVV10 structures that the learned potential PET-MAD searched, at 0 K with static nuclei. One-shot HSE06 is HSE06's energy and levels on r²SCAN+rVV10's orbitals, without self-consistency. Each member is in the lowest form that was found to keep its phase and its dopants' depth, and their sites in those needn't be alike. r²SCAN+rVV10's segregation energies, against 4 estimated from annealed surfaces (Y in ZrO2 and Al2O3, Ca in MgO and Mg in Al2O3): 143% off on average (our mark is 50%), and 3 are too large in size; 4 of 4 have the right sign. This missed our marks. Their trends across dopants, and the solution energies, are unchecked. A search with twice the effort, from another seed, found a lower form, by over 0.05 eV a cell, in 3 of 35 of the dopants' depths that keep their phase. The largest gain was 1.05 eV a cell, or 70% of their mean solution energy."], "members": [{"member": "HfO2", "r²SCAN+rVV10": 0.072, "r²SCAN": 0.046, "PBEsol": 0.079, "LDA": 0.107, "one-shot HSE06": 0.064}, {"member": "ZrO2", "r²SCAN+rVV10": 0.109, "r²SCAN": 0.07, "PBEsol": 0.111, "LDA": 0.152, "one-shot HSE06": 0.084}], "agreement": {"margin": 0.03, "all methods": {"on_each_member's_sign": {"agree": 2, "disagree": 0}, "on_each_pair's_order": {"agree": 0, "disagree": 0, "too_close_to_tell": 1}}, "r²SCAN against r²SCAN+rVV10": {"on_each_member's_sign": {"agree": 2, "disagree": 0}, "on_each_pair's_order": {"agree": 0, "disagree": 0, "too_close_to_tell": 1}, "mean_difference": -0.0325, "mean_absolute_difference_as_percent_of_the_mean_size": 35.9, "mean_absolute_difference_in_changes_between_members_as_percent_of_their_mean_size": 35.1}, "PBEsol against r²SCAN+rVV10": {"on_each_member's_sign": {"agree": 2, "disagree": 0}, "on_each_pair's_order": {"agree": 1, "disagree": 0}, "mean_difference": 0.0045, "mean_absolute_difference_as_percent_of_the_mean_size": 5.0, "mean_absolute_difference_in_changes_between_members_as_percent_of_their_mean_size": 13.5}, "LDA against r²SCAN+rVV10": {"on_each_member's_sign": {"agree": 2, "disagree": 0}, "on_each_pair's_order": {"agree": 1, "disagree": 0}, "mean_difference": 0.039, "mean_absolute_difference_as_percent_of_the_mean_size": 43.1, "mean_absolute_difference_in_changes_between_members_as_percent_of_their_mean_size": 21.6}, "one-shot HSE06 against r²SCAN+rVV10": {"on_each_member's_sign": {"agree": 2, "disagree": 0}, "on_each_pair's_order": {"agree": 0, "disagree": 0, "too_close_to_tell": 1}, "mean_difference": -0.0165, "mean_absolute_difference_as_percent_of_the_mean_size": 18.2, "mean_absolute_difference_in_changes_between_members_as_percent_of_their_mean_size": 45.9}}}, {"quantity": "the change in the top's vacuum level over the bottom's, with the dopants in the top layer, in eV", "methods_and_checks": ["Single points, in VASP unless another code is named, on r²SCAN+rVV10 structures that the learned potential PET-MAD searched, at 0 K with static nuclei. One-shot HSE06 is HSE06's energy and levels on r²SCAN+rVV10's orbitals, without self-consistency. Each member is in the lowest form that was found to keep its phase and its dopants' depth, and their sites in those needn't be alike. It hasn't been checked against measurements. A search with twice the effort, from another seed, found a lower form, by over 0.05 eV a cell, in 3 of 35 of the dopants' depths that keep their phase. The largest gain was 1.05 eV a cell, or 70% of their mean solution energy. A doped film often has several nearly tied forms, and which is lowest can change the vacuum's step by 1 eV, or as much as its whole size."], "members": [{"member": "HfO2", "r²SCAN+rVV10": -0.22, "r²SCAN": -0.22, "PBEsol": -0.19, "LDA": -0.2}, {"member": "ZrO2", "r²SCAN+rVV10": -0.15, "r²SCAN": -0.15, "PBEsol": -0.13, "LDA": -0.13}], "agreement": {"margin": 0.05, "all methods": {"on_each_member's_sign": {"agree": 2, "disagree": 0}, "on_each_pair's_order": {"agree": 1, "disagree": 0}}, "r²SCAN against r²SCAN+rVV10": {"on_each_member's_sign": {"agree": 2, "disagree": 0}, "on_each_pair's_order": {"agree": 1, "disagree": 0}, "mean_difference": 0.0, "mean_absolute_difference_as_percent_of_the_mean_size": 0.0, "mean_absolute_difference_in_changes_between_members_as_percent_of_their_mean_size": 0.0}, "PBEsol against r²SCAN+rVV10": {"on_each_member's_sign": {"agree": 2, "disagree": 0}, "on_each_pair's_order": {"agree": 1, "disagree": 0}, "mean_difference": 0.025, "mean_absolute_difference_as_percent_of_the_mean_size": 13.5, "mean_absolute_difference_in_changes_between_members_as_percent_of_their_mean_size": 14.3}, "LDA against r²SCAN+rVV10": {"on_each_member's_sign": {"agree": 2, "disagree": 0}, "on_each_pair's_order": {"agree": 1, "disagree": 0}, "mean_difference": 0.02, "mean_absolute_difference_as_percent_of_the_mean_size": 10.8, "mean_absolute_difference_in_changes_between_members_as_percent_of_their_mean_size": 0.0}}}]}